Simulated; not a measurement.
{"formula": "Rb3Ce2YSe6", "space_group": "C2/m", "property": "electric field gradients and quadrupole couplings", "method": {"name": "r²SCAN+rVV10", "program": "dft", "known_error": "In our tests on 74 crystals, none a known magnet or with a U, 83 quadrupole couplings lay typically 10% from the measured ones, but small ones can be far off, and in four salts with nearly degenerate d orbitals Fe's Mössbauer splittings were mostly 1.6 to 3 times too large."}, "notes": ["The gradients are for atoms at rest. Vzz is the tensor's principal value of largest size. A coupling is the size of eQVzz/h, for the isotope's tabulated quadrupole moment Q (Stone, IAEA, INDC(NDS)-0833, 2021). A site's number counts its element's sites in the structure's order.", "Spin–orbit coupling is left out, which can move the gradients at and beside Ce. In our tests it moved some heavy elements' by next to nothing, and Bi's in Bi₂Se₃ by over half.", "The gradients are those of the magnetic state, whose order, uneven filling of the orbitals or slight distortion can give a site a gradient or an asymmetry that the structure's symmetry forbids. Where it makes a site's atoms differ, the largest is given. An NQR line leaves out the hyperfine field of that order, which would split it.", "The remaining notes are on the crystal's structure and ground state.", "r²SCAN leaves the 4f electron of trivalent Ce at the Fermi level, which can make an insulator a metal. A partly filled 4f shell has several states in r²SCAN, and a calculation can end in one that is up to 0.1 eV per atom above the lowest.", "r²SCAN+rVV10 can choose the wrong magnetic order, or give one to a crystal that really has none."], "caution": "The crystal's structure or ground state is in some doubt; see the notes after the results.", "structure": {"cell": {"a": 7.497, "b": 12.985, "c": 8.274, "beta": 107.59}, "sites": [["Rb", "2a", 0, 0, 0], ["Rb", "4g", 0, 0.3314, 0], ["Ce", "4h", 0, 0.1664, 0.5], ["Y", "2d", 0, 0.5, 0.5], ["Se", "4i", 0.2432, 0, 0.7017], ["Se", "8j", 0.229, 0.3378, 0.7009]], "relaxed_in": "r²SCAN+rVV10", "starting_structure": "a calculated one from the Alexandria database"}, "values": {"sites": {"Rb1": {"Vzz_1e21_V_per_m2": -4.69, "asymmetry": 0.06, "Vzz_axis": "at 43° to its shortest bond (to Se)", "isotope": "87Rb", "quadrupole_coupling_size_MHz": 15.1, "highest_NQR_line_MHz": 7.57}, "Rb2": {"Vzz_1e21_V_per_m2": -4.59, "asymmetry": 0.01, "Vzz_axis": "at 42° to its shortest bond (to Se)", "isotope": "87Rb", "quadrupole_coupling_size_MHz": 14.8, "highest_NQR_line_MHz": 7.41}, "Ce": {"Vzz_1e21_V_per_m2": null}, "Y": {"Vzz_1e21_V_per_m2": 1.22, "asymmetry": 0.07}, "Se1": {"Vzz_1e21_V_per_m2": 2.11, "asymmetry": 0.34}, "Se2": {"Vzz_1e21_V_per_m2": 2.06, "asymmetry": 0.32}}}, "ground_state": {"method": "r²SCAN+rVV10", "program": "dft", "energy_above_hull_meV_per_atom": 3, "magnetic_order": "antiferromagnetic", "kind_of_order_is_decided_in_this_method": false}, "notes_on_the_results": {"notes": ["In 10²¹ V/m², Vzz comes out as +3.74 (asymmetry 0.02) at Ce. That isn't given as a value, since the f shell may be partly filled, and this calculation can't be relied on for which of its orbitals are filled.", "The remaining notes are on the crystal's structure and ground state.", "The magnetic order is undecided, since the lowest states are too close to rank with confidence.", "The gap depends on the order: in r²SCAN+rVV10 and on the same k-points, another state, with a net moment of 2.0 μB per formula unit, has a gap that is 0.10 eV narrower.", "Beside the open 4f shell of trivalent Ce, the gap in r²SCAN+rVV10 usually opens at the 4f levels, and one of this size was typically a third of HSE06's in our tests."]}, "run_times": {"this_property": ["r²SCAN+rVV10 single point with electric field gradients (12 atoms, 100 k-points, spin-polarised): 1.7 min on 16 vCPUs (Intel Xeon)."]}}